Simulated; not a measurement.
{"formula": "Fe2TiO5", "space_group": "C2/c", "property": "lattice thermal conductivity", "of": {"temperature_K": 300}, "method": {"name": "the phonons' Boltzmann equation with three-phonon, four-phonon and isotope scattering but none by spins, and wave-like tunnelling between branches, on forces from r²SCAN+U", "program": "The DFT code, phono3py 4.13 and FourPhonon 1.3, with our own scripts for the force constants", "known_error": "In our test of r²SCAN near 300 K on 44 crystals that are bonded in three dimensions, it lay typically 13% above single crystals' measured values and 50% above polycrystals', and one in ten was off by a factor of 2. None of those was a metal or a magnet, or held hydrogen."}, "notes": ["The crystal is taken as perfectly ordered, and any mixing of its elements on one kind of site, as in a solid solution, would usually lower the conductivity, and greatly if their masses differ widely.", "The conductivity is a mean over directions, for the perfect lattice as it is at 0 K, whether or not that survives to this temperature.", "The force constants were fitted to the forces in 46 randomly displaced supercells, with Born charges found by perturbation theory with PBEsol+U, on the crystal as relaxed in that, with a U of 3.5 eV on Fe.", "The forces are those of the antiferromagnetic state that was calculated, at 0 K. Heat that the spins carry is left out, and so is their scattering of phonons. That scattering would lower the lattice's part, above all where the spins are disordered. In our test at 300 K, MnF₂, MnO and MnTe, and NiO and Fe₂O₃ with a U, came out at 0.7 to 1.4 times their measured conductivities, but Cr₂O₃ at 3.4 times.", "The strongest bonds set the cubic forces' share, which says little of a loosely held atom.", "The carriers' medians are weighted by the heat that each mode carries, and that of the free path needn't be the product of the other two. These medians follow whichever modes still carry the heat, so more scattering can raise them.", "Branches are counted from the lowest at each wavevector.", "The phonons' mesh has 450 wavevectors, and a listed mode's share of the heat is that of all its equivalent wavevectors together. The modes nearest Γ also stand for the longer waves that the mesh misses, so their shares, and those of the lowest frequencies, depend on the mesh.", "Tunnelling between branches is in the conductivity, and is left out of the shares of the heat and of the medians.", "The grains' walls are taken to scatter every phonon. The values by axis within one grain have the bulk crystal's tunnelling.", "The heat capacity and the diffusivity too are the vibrations' alone.", "Wavevectors q are in the reciprocal axes of the conventional cell.", "The remaining notes are on the crystal's structure and ground state.", "A real form can lie above another if it is made at high pressure or temperature. DFT can also misrank two forms, as r²SCAN puts rutile above anatase, and hcp Co above bcc.", "In our tests on oxides, the gap in r²SCAN with a U missed measured ones by 0.5 eV on average, and was about as often too wide as too narrow.", "r²SCAN+U can choose the wrong magnetic order, or give one to a crystal that really has none."], "structure": {"cell": {"a": 10.143, "b": 5.028, "c": 7.053, "beta": 111.07}, "sites": [["Fe", "8f", 0.1353, 0.4954, 0.2282], ["Ti", "4a", 0, 0, 0], ["O", "4e", 0, 0.8135, 0.25], ["O", "8f", 0.0823, 0.3333, 0.4505], ["O", "8f", 0.1849, 0.1523, 0.1503]], "relaxed_in": "r²SCAN+U (U = 2.5 eV on Fe and 1.4 eV on Ti)", "starting_structure": "a calculated one from the Materials Project"}, "values": {"conductivity_W_per_m_K": 5.1, "conductivity_by_axis_W_per_m_K": {"a": 5.1, "b": 4.9, "c": 5.2}, "principal_conductivities_W_per_m_K": [4.9, 5.1, 5.4], "isotopically_pure_conductivity_W_per_m_K": 5.1, "conductivity_in_100_nm_grains_W_per_m_K": 3.8, "conductivity_by_axis_within_one_100_nm_grain_W_per_m_K": {"a": 3.4, "b": 3.9, "c": 4.2}, "frequency_below_which_heat_is_carried_in_100_nm_grains_cm-1": {"50%": 98, "90%": 286}, "percent_of_heat_by_the_lowest_three_branches_in_100_nm_grains": 64, "lattice_thermal_diffusivity_mm2_per_s": 1.7, "isochoric_heat_capacity_MJ_per_m3_K": 3.0, "heat_carriers": {"median_free_path_nm": 22, "median_speed_km_per_s": 3.7, "median_lifetime_ps": 5.5, "percent_of_heat_capacity_that_carries_half_the_heat": 0.57}, "frequency_below_which_heat_is_carried_cm-1": {"50%": 80, "90%": 244}, "percent_of_heat_by_frequency_cm-1": {"0 to 50": 26, "50 to 100": 39, "100 to 150": 13, "150 to 200": 7, "200 to 250": 5, "250 to 300": 3, "300 to 350": 2, "over 350": 4}, "percent_of_heat_by_branch": {"1": 31, "2": 25, "3": 18, "4": 3, "5": 2, "6": 2, "7 to 48": 20}, "modes_that_carry_the_most_heat": [{"branch": 1, "at": "q = (1/5, 0, 0)", "equivalent_wavevectors": 2, "frequency_cm-1": 25, "speed_km_per_s": 3.5, "lifetime_ps": 110, "percent_of_heat": 5.2}, {"branch": 3, "at": "q = (1/5, 0, 0)", "equivalent_wavevectors": 2, "frequency_cm-1": 59, "speed_km_per_s": 8.2, "lifetime_ps": 16, "percent_of_heat": 4.0}, {"branch": 3, "at": "q = (1/5, 1/9, 0)", "equivalent_wavevectors": 4, "frequency_cm-1": 85, "speed_km_per_s": 7.9, "lifetime_ps": 7.2, "percent_of_heat": 3.2}, {"branch": 2, "at": "q = (0, 1/9, 0)", "equivalent_wavevectors": 2, "frequency_cm-1": 33, "speed_km_per_s": 4.4, "lifetime_ps": 39, "percent_of_heat": 3.1}, {"branch": 1, "at": "q = (1/5, 0, −1/5)", "equivalent_wavevectors": 2, "frequency_cm-1": 38, "speed_km_per_s": 4.0, "lifetime_ps": 34, "percent_of_heat": 2.9}, {"branch": 1, "at": "q = (1/5, 1/9, −1/5)", "equivalent_wavevectors": 4, "frequency_cm-1": 48, "speed_km_per_s": 3.7, "lifetime_ps": 25, "percent_of_heat": 2.9}, {"branch": 2, "at": "q = (1/5, 0, 0)", "equivalent_wavevectors": 2, "frequency_cm-1": 30, "speed_km_per_s": 4.2, "lifetime_ps": 38, "percent_of_heat": 2.6}, {"branch": 3, "at": "q = (0, 1/9, 0)", "equivalent_wavevectors": 2, "frequency_cm-1": 63, "speed_km_per_s": 8.2, "lifetime_ps": 8.0, "percent_of_heat": 2.3}], "heat_capacity_weighted_anharmonic_linewidth_percent_of_frequency": 3.3, "cubic_forces_at_classical_thermal_displacements_percent_of_harmonic": 15, "four_phonon_percent_of_heat_carrying_phonons_scattering": 11, "tunnelling_percent_of_conductivity": 15}, "ground_state": {"method": "r²SCAN+U", "program": "dft", "energy_above_hull_meV_per_atom": 32, "magnetic_order": "antiferromagnetic"}, "notes_on_the_results": {"notes": ["The direction of the lowest principal value lies along b.", "The conductivity would be 11% higher without four-phonon scattering, and unchanged in the relaxation-time approximation.", "Our own correction for the longest sound waves, which phono3py's mesh samples poorly, gives 14% of the conductivity.", "Tunnelling isn't calculated again for the mean values without four-phonon scattering, with one isotope of each element and in grains, but is held at 0.77 W/(m K).", "By the fitted force constants, the lowest optical mode at Γ is 106 cm⁻¹, with 78% of its kinetic energy on Ti and 17% on Fe; and the lowest mode of the waves that double the cell, at the zone-boundary point q = (1, 0, 0), is 71 cm⁻¹, moving the atoms mostly along c, with 54% of its kinetic energy on Ti, 33% on Fe and 13% on O.", "A separate calculation of its harmonic spectrum, by frozen waves, found no imaginary mode at its own wavevectors.", "The remaining notes are on the crystal's structure and ground state.", "Another structure of this formula, one from the Materials Project in space group Cmc2_1, lies 13 meV per atom below the crystal."]}, "run_times": {"this_property": ["Drawing of randomly displaced supercells: 3 s on 4 vCPUs (AMD EPYC).", "r²SCAN+U single point, 50 runs (spin-polarised): from 24 s (96 atoms, 4 k-points) to 2.1 min (160 atoms, 6 k-points) on 16 vCPUs (AMD EPYC), summing to 44 min.", "PBEsol+U single point (32 atoms, 36 k-points, spin-polarised): 29 s on 4 vCPUs (AMD EPYC).", "PBEsol+U single point (32 atoms, 120 k-points, spin-polarised): 19 s on 16 vCPUs (AMD EPYC).", "PBEsol+U relaxation (32 atoms, 36 k-points, spin-polarised, 6 steps): 18 s on 16 vCPUs (AMD EPYC).", "PBEsol+U single point with band energies, 2 runs (32 atoms, 120 k-points, spin-polarised): 29 s (bands at 46 k-points) and 37 s (bands at 89 k-points) on 16 vCPUs (AMD EPYC).", "PBEsol+U DFPT permittivity and Born charges with their ground state (32 atoms, 50 k-points, 6×6×6 k-mesh for the field's response in a reduced basis, spin-polarised): 8.1 min on 32 vCPUs (AMD EPYC).", "phono3py and FourPhonon, phonon Boltzmann transport with three-phonon scattering and randomly sampled four-phonon processes, after a fit of force constants to given forces (16 atoms, 450 three-phonon q-points): 5.0 min on 16 vCPUs (AMD EPYC).", "Together these used 18 vCPU-hours."]}}